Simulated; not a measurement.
{"formula": "ZnMnSe2", "space_group": "P3m1", "property": "refractive index and optical absorption", "method": {"name": "r²SCAN by independent particles, moved to HSE06's gap, without excitons, local fields, phonons or spin–orbit coupling", "program": "dft", "known_error": "We have no test on magnets, and in our tests on 54 other crystals with direct gaps over 1.2 eV, it missed the refractive index measured below the gap by 3% on average."}, "notes": ["In a magnet one shift for all transitions is crude, and those within an ion's own shell, which colour many such crystals, are missing. Its magnetic order, with its orbitals, has less symmetry than the given structure, and so adds to any difference between polarisations. Domains, or warmth, would average that part out.", "The onsets share the error of HSE06's gap. In our tests on eight chalcogenides of divalent manganese, HSE06 missed the measured gap by 0.3 eV on average, and was about 1 eV too narrow in the one oxide.", "The remaining notes are on the crystal's structure and ground state.", "r²SCAN can choose the wrong magnetic order, or give one to a crystal that really has none."], "caution": "Some of these results are doubtful; see the notes after them.", "structure": {"cell": {"a": 4.05, "c": 6.728}, "sites": [["Zn", "1a", 0, 0, 0], ["Mn", "1b", "1/3", "2/3", 0.4983], ["Se", "1a", 0, 0, 0.6341], ["Se", "1b", "1/3", "2/3", 0.1205]], "relaxed_in": "r²SCAN", "starting_structure": "a calculated one from the Alexandria database"}, "values": {"refractive_index_at_long_wavelengths": 2.43, "electronic_permittivity": 5.89, "refractive_index_at_589_nm": 2.6, "refractive_index_at_589_nm_by_polarisation": {"across c": 2.6, "along c": 2.59}, "birefringence_at_long_wavelengths": 0.02, "birefringence_at_589_nm": 0.03, "abbe_number": null, "onset_of_direct_absorption_at_1_per_μm_eV": 2.7, "onset_above_band_gap_eV": 0.12, "onset_of_direct_absorption_at_10_per_μm_eV": 3.43, "direct_absorption_at_589_nm_per_μm": 0, "efficiency_of_an_ideal_solar_cell_0.5_μm_thick_by_direct_absorption_percent": 8.7}, "ground_state": {"method": "r²SCAN", "program": "dft", "energy_above_hull_meV_per_atom": 15, "magnetic_order": "antiferromagnetic"}, "notes_on_the_results": {"notes": ["Every transition is moved up by 0.65 eV, which makes the least direct gap 2.57 eV, as in HSE06. That is also its band gap.", "The transition across r²SCAN's least direct gap is allowed: its Kane energy 2|p|²/m is 1.37 eV, as a mean over polarisations (2.1 across c and 0.00 along c). Another strong transition lies only 0.12 eV higher, and isn't counted.", "Some polarisation reaches 1 per μm at 2.61 eV, and at 2.72 eV all of them do, a spread of 0.11 eV. By axis, it is first reached at 2.68 eV across c and 2.72 eV along c.", "Up to 10 eV, the mean ε₂, smoothed, has a peak of 8.9 at 6.0 eV.", "The mean index rises by 0.1772 from 656 to 486 nm, for an Abbe number of 9.0, which doesn't count, since the crystal absorbs at or near those wavelengths.", "Sunlight (AM1.5G) offers 5.3 mA/cm² above the band gap of 2.57 eV, of which a film 500 nm thick on a mirror, with no reflection at its front, absorbs 4.2. With only the radiative loss of a perfect absorber with that gap, a film's efficiency would be 8.7%.", "The order of its spins splits polarisations that the given structure makes alike, so the spread of the onsets is unsure, and the birefringence may owe something to that order.", "The remaining notes are on the crystal's structure and ground state.", "A non-collinear magnetic order, of which none was calculated, is likely to be lower.", "In its magnetic order, a distortion shifts atoms by up to 0.02 Å, which is averaged out in the structure that is given.", "Without a U, the gap in r²SCAN of a compound with moments on an open d shell can be several times too narrow."]}, "run_times": {"this_property": ["HSE06 single point with band energies (16 atoms, 3×3×3 k-mesh, bands at 7 k-points, spin-polarised): 1.8 min on 16 vCPUs (AMD EPYC).", "r²SCAN single point with independent-particle optics, 2 runs (16 atoms, 144 k-points, spin-polarised): 79 s (1 k-point for the optics, 48 empty bands) and 28 min (91 empty bands) on 16 vCPUs (AMD EPYC).", "Together these used 8.2 vCPU-hours."]}}